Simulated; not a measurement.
{"formula": "FeNiP", "space_group": "P-62m", "property": "orbital make-up of the electronic states", "method": {"name": "r²SCAN, with Löwdin's projections of the states", "program": "our DFT code", "known_error": "In our tests on 61 crystals, our DFT code and VASP agreed within 0.05 eV on a centre and 1 point on a share nine times in ten, but another choice of orbitals often changes a share by 10 to 60% of itself, and typically moves a centre by 0.1 eV, or by 0.3 for an early metal's d and 0.7 for a metal's p."}, "notes": ["Our DFT code projects the states on free atoms' orbitals, made orthogonal by Löwdin's method, and our own script averages over energy, so counts and shares are approximate.", "A shell's centre is the mean energy of the middle 80% of its filled states, over all its element's atoms, and its marks are the means around their 10% and 90% points. Its count includes its share of the bonds, so a formally empty shell has one too.", "Energies are from the Fermi level, and states are counted down to −12 eV, or −17 for P 3p. A shell may have gaps between its marks, so its centre is a mean and needn't be a level. Weight in a distant band can pull a mark far out, and the centre too.", "Densities of states are of both spins, and are converged to about 5%, except beside narrow peaks and in dips. Those at the Fermi level are averaged over about 0.1 eV, so beside a steep edge they take in its tail.", "The rest of the states lies in shells that aren't named, such as most elements' outer s, or in no orbital, as between the atoms. Most metals' empty p shells aren't projected on, so their neighbours' counts and shares take in part of that weight.", "The remaining notes are on the crystal's structure and ground state.", "A crystal with this formula and space group has been made, but this one began from another, predicted structure, and needn't have the same arrangement of atoms.", "r²SCAN puts the magnetic metals Cr, Fe and Co too low in energy beside many of their compounds, so one that has been made can seem unstable, most of all where that element is among its competing phases.", "r²SCAN can give a metal moments that are too large, or that the real one lacks, and can choose the wrong order."], "caution": "The crystal's structure or ground state is in some doubt; see the notes after the results.", "structure": {"cell": {"a": 5.809, "c": 3.375}, "sites": [["Fe", "3f", 0.2574, 0, 0], ["Ni", "3g", 0.5972, 0, 0.5], ["P", "1b", 0, 0, 0.5], ["P", "2c", "1/3", "2/3", 0]], "relaxed_in": "r²SCAN", "starting_structure": "a calculated one from the Open Quantum Materials Database"}, "values": {"filled_shells": {"Fe 3d": {"electrons_per_atom": 6.9, "centre_eV": -2.63, "lower_mark_eV": -5.6, "upper_mark_eV": -0.8}, "Ni 3d": {"electrons_per_atom": 8.8, "centre_eV": -2.26, "lower_mark_eV": -4.4, "upper_mark_eV": -1.1}, "P 3p": {"electrons_per_atom": 3.8, "centre_eV": -5.74, "lower_mark_eV": -7.8, "upper_mark_eV": -2.6}}, "states_at_the_fermi_level_per_eV_per_atom": 0.49, "mean_states_per_eV_per_atom_in_ranges_from_the_fermi_level": {"−1.5 to 0 eV": 0.99, "−0.3 to 0 eV": 0.46, "0 to 0.3 eV": 0.45, "0 to 1.5 eV": 0.56}, "shares_at_the_fermi_level_percent": {"Fe 3d": 54, "Ni 3d": 27, "P 3p": 12, "the rest": 8}, "states_at_the_fermi_level_per_eV_per_atom_of_its_element": {"Fe 3d": 0.8, "Ni 3d": 0.39, "P 3p": 0.17}}, "ground_state": {"method": "r²SCAN", "program": "our DFT code", "energy_above_hull_meV_per_atom": 52, "magnetic_order": "antiferromagnetic"}, "notes_on_the_results": {"notes": ["Within 1.5 eV of the Fermi level the density of states, per eV and atom and averaged over about 0.1 eV, is highest (1.99) at −1.30 eV. It stays above half of that from −2.33 to −0.83 eV, which reaches beyond those 1.5 eV. Within 1.5 eV of the Fermi level it is lowest (0.32) at −0.35 eV.", "The remaining notes are on the crystal's structure and ground state.", "The crystal lies 52 meV per atom above another structure of this formula, one built by analogy with a form of FeCoP, in space group Pnma.", "In its magnetic order, a distortion strains the crystal by up to 0.3% and shifts atoms by up to 0.02 Å, which is averaged out in the structure that is given."]}, "run_times": {"this_property": ["Our DFT code, r²SCAN single point with density of states (18 atoms, 8×8×8 k-mesh, 15×15×15 k-mesh for the density of states, spin-polarised): 7.4 min on 16 vCPUs (Intel Xeon)."]}}